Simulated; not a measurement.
{"material": "amorphous SiO₂/largely crystalline HfO₂ with an oxide layer of 50% Ra and 50% Yb", "family": "dipole layers between amorphous silica and largely crystalline hafnia", "design": {"dopant": "Yb", "codopant": "Ra", "share": 50}, "added_cations_1e14_per_cm2": {"Ra": 3.63, "Yb": 3.63}, "method": "Learned potentials made this structure. NEP89 quenched the two films, and PET-MAD relaxed them, and then, with every mass set to 25 u, melted the middle of the stack at 5000 K, held it at 3200 K for 4.5 ps, cooled it to 1400 K in 9 ps and then to 100 K, and relaxed it. r²SCAN in VASP at 420 eV (PAW, Γ point, dipole correction) then relaxed it for up to 12 steps, towards 0.12 eV/Å. Atoms tagged 0 stayed where the potentials put them, and those tagged 2 moved as one body. A threshold shift is the vacuum step of a blank, which is the same stack with a layer of HfO₂, less this stack's. The learned potential is poor for open 4f shells, so it melted Lu in place of Yb, and only the DFT relaxation tells the two apart. There Yb is trivalent, with its 4f electrons held in the core, so their levels are left out of the gap. Our DFT code has no PAW file of Eu, Gd or Yb with 4f in the core, so VASP calculated these cells. The undoped ones are our DFT code's.", "check_against_measurements": "This method missed its check: for six elements, differences between mean shifts were 0.32 V off, where 0.25 was allowed and predicting no change gives 0.44. That supports a large change's direction, and not its size. The other quantities are unchecked. No measured shift was compared for Ra. No measured shift was compared for Yb.", "limits": "There is no silicon channel, gate metal or fixed charge, and the layer was put at the interface by hand. The potentials have no explicit long-range electrostatics. PET-MAD's energies favour large dipoles more than r²SCAN's do, so it probably exaggerates differences between layers. The slab's free faces can set its gap. The melt's height is fixed by an assumed volume for each oxide, which the added thickness mostly repeats.", "note": "This is one small glass. Its step scatters from glass to glass by 0.6 to 1.2 V, depending on the layer, so only the mean of many is a prediction. A state's shares are of its weight inside VASP's PAW spheres, and another division would give other shares.", "zero_of_the_shifts": "The blank only adds HfO₂ to HfO₂, which should shift nothing, yet its vacuum step lies 0.26 ± 0.05 V from that of the stack with no layer, for an unknown cause. So the zero of these shifts is unsure by about that much, and those from the blank were mostly more negative than the measured ones.", "threshold_shift_of_all_cells_V": {"mean": -0.791, "standard_error": 0.085, "cells": 128, "mean_from_the_stack_with_no_layer": -0.526}, "r2SCAN": {"vacuum_step_hafnia_less_silica_eV": -2.177, "slab_gap_eV": 3.671, "highest_filled_state_shares": {"O": 0.95, "Si": 0.01, "Hf": 0.0, "Yb": 0.04, "Ra": 0.0}, "lowest_empty_state_shares": {"O": 0.15, "Si": 0.0, "Hf": 0.85, "Yb": 0.0, "Ra": 0.0}, "threshold_shift_V": 0.585, "largest_force_left_eV_per_angstrom": 0.259, "dopants": {"Ra": {"effective_coordination_number": 5.87, "oxygen_bond_angstrom": 2.807, "share_of_its_oxygens_on_Si": 0.35, "share_of_its_oxygens_on_Hf": 0.6}, "Yb": {"effective_coordination_number": 4.76, "oxygen_bond_angstrom": 2.163, "share_of_its_oxygens_on_Si": 0.63, "share_of_its_oxygens_on_Hf": 0.32}}, "Si_O_Si_bridges": 43, "oxygens_on_one_Si": 10, "O_O_bonds": 0}, "structure_from_the_learned_potentials": {"cell_angstrom": [10.5, 10.5, 29.0], "elements": "O O O Si O Si O Si O O O Si Si O Si O Si O O Si O O O Si Si O O O Si Si O Si O Si O Si O Si O Si O O Si O Si O O O O Si O O O O O O O O O O Si O Si O Si O O O O O Si O O O O O Hf O Hf Hf Hf Hf O O O O Hf O O Hf O O Hf O O Hf O O Hf O O O Hf O O O O Hf O Hf Hf O O O Hf O Hf O Hf O Hf O O Hf O O O O O O O O O O Hf Hf O Hf O Hf O O Hf O O Yb O O O O Ra Ra Ra Yb Yb O O Yb O O Ra O", "tags": "000101100101110000010110110111000110101010011011010010101100001101010001111121112211212122222212221121112121221222111212111222212112112122122112111111111111111111", "positions_angstrom": [[5.747, 2.725, 7.361], [1.735, 3.892, 5.392], [0.318, 4.396, 7.539], [6.18, 3.146, 8.848], [6.294, 5.914, 7.221], [4.252, 3.937, 11.019], [1.026, 3.963, 10.008], [0.259, 4.372, 5.911], [9.318, 0.576, 5.13], [7.62, 6.157, 12.16], [5.131, 6.697, 5.125], [0.232, 8.53, 11.377], [0.318, 5.05, 9.054], [1.519, 7.563, 11.862], [8.843, 1.992, 5.791], [10.344, 5.91, 5.508], [7.461, 5.685, 8.323], [9.013, 8.357, 5.77], [1.593, 8.544, 7.494], [6.345, 9.596, 10.99], [6.5, 4.325, 5.17], [5.904, 8.281, 11.955], [10.468, 9.708, 12.43], [5.953, 2.95, 5.772], [1.631, 8.001, 8.997], [7.568, 8.05, 14.122], [3.918, 0.04, 8.357], [9.467, 5.348, 9.982], [8.48, 6.392, 10.779], [4.322, 8.978, 8.697], [9.634, 3.344, 5.301], [9.035, 6.769, 5.972], [1.346, 0.962, 8.163], [1.244, 3.621, 11.581], [6.587, 2.0, 9.894], [6.416, 5.857, 5.591], [0.694, 8.96, 9.896], [2.049, 9.017, 6.012], [5.669, 9.097, 9.566], [10.226, 0.905, 8.194], [7.287, 6.567, 9.675], [4.352, 7.884, 7.464], [3.193, 3.701, 6.12], [1.182, 6.448, 9.031], [6.732, 7.25, 13.024], [0.735, 9.336, 5.154], [3.159, 8.241, 9.662], [4.832, 3.84, 9.502], [9.304, 1.963, 7.36], [6.292, 1.841, 11.518], [8.743, 6.346, 7.545], [9.842, 10.011, 7.467], [0.037, 7.112, 13.951], [4.4, 3.028, 5.207], [7.883, 9.861, 11.115], [3.531, 5.275, 6.601], [2.852, 3.281, 11.554], [0.39, 2.466, 12.278], [7.236, 1.981, 5.455], [2.794, 10.474, 6.119], [9.833, 9.723, 5.867], [7.792, 6.409, 5.017], [1.245, 6.485, 13.124], [5.507, 0.388, 11.579], [3.943, 6.858, 6.227], [9.803, 1.105, 9.697], [7.516, 4.09, 8.64], [9.445, 7.588, 11.223], [2.828, 7.73, 5.414], [3.059, 2.506, 7.242], [2.815, 0.906, 7.472], [5.297, 3.085, 11.961], [2.4, 0.065, 19.943], [2.082, 5.413, 19.707], [0.681, 7.821, 18.264], [3.257, 2.022, 14.974], [0.523, 5.466, 23.553], [5.734, 2.971, 16.5], [9.095, 3.623, 18.54], [0.551, 1.249, 19.826], [2.274, 8.13, 22.448], [7.522, 5.467, 23.553], [4.33, 4.978, 18.638], [9.336, 10.494, 19.997], [7.524, 6.719, 21.969], [7.902, 10.49, 17.835], [9.272, 8.13, 22.451], [5.622, 2.704, 20.291], [7.521, 3.995, 22.165], [5.77, 2.879, 22.455], [0.522, 9.245, 22.165], [9.271, 4.319, 23.98], [7.524, 0.214, 23.559], [7.52, 1.468, 21.977], [9.684, 8.73, 16.287], [0.522, 0.213, 23.559], [5.777, 9.567, 23.98], [2.272, 4.317, 23.982], [2.376, 3.837, 18.489], [3.899, 2.329, 18.223], [7.525, 9.248, 22.162], [5.799, 7.343, 20.177], [7.659, 6.651, 19.746], [9.059, 3.373, 16.577], [5.767, 1.511, 23.931], [7.906, 7.672, 18.107], [2.271, 6.759, 23.92], [0.558, 6.709, 19.928], [5.772, 6.762, 23.923], [4.021, 5.466, 23.551], [5.762, 3.586, 18.439], [4.019, 3.993, 22.163], [9.27, 9.565, 23.983], [9.274, 1.509, 23.931], [2.251, 9.21, 18.46], [9.299, 7.832, 20.313], [4.339, 1.31, 16.353], [2.27, 1.507, 23.934], [9.384, 9.194, 18.199], [5.77, 4.321, 23.977], [4.084, 1.197, 19.971], [3.708, 7.77, 18.181], [5.713, 0.082, 19.736], [2.27, 2.876, 22.458], [0.522, 6.718, 21.968], [4.023, 6.719, 21.967], [2.275, 9.564, 23.978], [9.25, 2.541, 20.299], [9.275, 6.76, 23.925], [0.59, 10.466, 18.154], [2.291, 7.93, 20.332], [0.522, 1.466, 21.976], [3.387, 10.246, 17.18], [7.242, 4.91, 18.786], [9.27, 2.878, 22.457], [3.908, 6.641, 19.762], [4.019, 1.468, 21.976], [5.775, 8.13, 22.449], [7.457, 2.346, 18.418], [4.024, 0.214, 23.558], [4.027, 9.246, 22.164], [2.307, 2.593, 20.326], [7.558, 0.914, 19.83], [0.522, 3.993, 22.166], [1.947, 4.439, 16.704], [9.341, 9.141, 14.298], [4.18, 5.48, 11.417], [0.536, 2.796, 18.453], [5.912, 0.344, 15.721], [2.708, 6.546, 13.807], [10.253, 6.108, 16.262], [0.642, 2.181, 15.072], [5.821, 8.383, 16.544], [7.675, 1.494, 16.235], [9.312, 0.982, 11.62], [9.044, 0.662, 14.833], [5.405, 6.654, 13.712], [3.874, 7.304, 12.125], [7.609, 1.964, 12.376], [0.992, 4.977, 12.54], [4.286, 4.376, 14.478], [9.682, 5.455, 19.174]]}, "structure_after_r2SCAN": {"cell_angstrom": [10.5, 10.5, 29.0], "elements": "O O O Si O Si O Si O O O Si Si O Si O Si O O Si O O O Si Si O O O Si Si O Si O Si O Si O Si O Si O O Si O Si O O O O Si O O O O O O O O O O Si O Si O Si O O O O O Si O O O O O Hf O Hf Hf Hf Hf O O O O Hf O O Hf O O Hf O O Hf O O Hf O O O Hf O O O O Hf O Hf Hf O O O Hf O Hf O Hf O Hf O O Hf O O O O O O O O O O Hf Hf O Hf O Hf O O Hf O O Yb O O O O Ra Ra Ra Yb Yb O O Yb O O Ra O", "tags": "000101100101110000010110110111000110101010011011010010101100001101010001111121112211212122222212221121112121221222111212111222212112112122122112111111111111111111", "positions_angstrom": [[5.747, 2.725, 7.361], [1.735, 3.892, 5.392], [0.318, 4.396, 7.539], [6.216, 3.104, 8.845], [6.294, 5.914, 7.221], [4.28, 3.774, 11.004], [1.055, 3.835, 9.951], [0.259, 4.372, 5.911], [9.318, 0.576, 5.13], [7.624, 5.944, 12.127], [5.131, 6.697, 5.125], [0.305, 8.322, 11.354], [0.371, 4.981, 9.056], [1.568, 7.306, 11.791], [8.843, 1.992, 5.791], [10.344, 5.91, 5.508], [7.461, 5.685, 8.323], [9.013, 8.357, 5.77], [1.593, 8.544, 7.494], [6.382, 9.448, 11.006], [6.5, 4.325, 5.17], [5.946, 8.114, 11.964], [10.629, 9.505, 12.41], [5.953, 2.95, 5.772], [1.66, 7.924, 8.965], [7.614, 7.76, 14.12], [3.918, 0.04, 8.357], [9.526, 5.283, 9.976], [8.512, 6.273, 10.791], [4.32, 8.972, 8.702], [9.634, 3.344, 5.301], [9.035, 6.769, 5.972], [1.346, 0.962, 8.163], [1.323, 3.369, 11.479], [6.605, 1.917, 9.854], [6.416, 5.857, 5.591], [0.652, 8.795, 9.868], [2.049, 9.017, 6.012], [5.669, 9.036, 9.576], [10.226, 0.905, 8.194], [7.335, 6.545, 9.689], [4.352, 7.884, 7.464], [3.193, 3.701, 6.12], [1.271, 6.355, 8.997], [6.744, 7.028, 13.011], [0.735, 9.336, 5.154], [3.156, 8.228, 9.644], [4.888, 3.803, 9.501], [9.304, 1.963, 7.36], [6.356, 1.728, 11.482], [8.743, 6.346, 7.545], [9.842, 10.011, 7.467], [0.024, 6.73, 13.812], [4.4, 3.028, 5.207], [7.932, 9.678, 11.114], [3.531, 5.275, 6.601], [2.913, 2.978, 11.399], [0.48, 2.213, 12.179], [7.236, 1.981, 5.455], [2.794, 10.474, 6.119], [9.833, 9.723, 5.867], [7.792, 6.409, 5.017], [1.295, 6.201, 13.033], [5.588, 0.268, 11.59], [3.943, 6.858, 6.227], [9.8, 1.044, 9.705], [7.516, 4.09, 8.64], [9.455, 7.455, 11.32], [2.828, 7.73, 5.414], [3.059, 2.506, 7.242], [2.815, 0.906, 7.472], [5.352, 2.956, 11.946], [2.667, -0.665, 19.85], [2.36, 4.736, 19.546], [0.937, 7.187, 18.105], [3.466, 1.442, 14.87], [0.817, 4.674, 23.365], [5.969, 2.413, 16.375], [9.382, 2.964, 18.396], [0.83, 0.551, 19.651], [2.568, 7.339, 22.26], [7.816, 4.675, 23.365], [4.617, 4.295, 18.533], [9.601, 9.807, 19.798], [7.818, 5.927, 21.782], [8.147, 9.847, 17.653], [9.566, 7.338, 22.263], [5.933, 1.932, 20.131], [7.815, 3.203, 21.978], [6.064, 2.087, 22.267], [0.816, 8.453, 21.978], [9.565, 3.527, 23.792], [7.818, -0.578, 23.371], [7.814, 0.676, 21.79], [9.962, 8.258, 16.104], [0.817, -0.578, 23.372], [6.071, 8.775, 23.793], [2.566, 3.525, 23.795], [2.645, 3.168, 18.348], [4.191, 1.718, 18.106], [7.819, 8.456, 21.974], [6.091, 6.652, 19.992], [7.963, 5.976, 19.561], [9.295, 2.839, 16.453], [6.061, 0.719, 23.744], [8.269, 6.994, 17.938], [2.565, 5.967, 23.733], [0.839, 6.037, 19.729], [6.066, 5.97, 23.735], [4.315, 4.675, 23.363], [6.044, 2.917, 18.328], [4.313, 3.202, 21.975], [9.564, 8.774, 23.796], [9.568, 0.717, 23.744], [2.543, 8.544, 18.326], [9.593, 7.099, 20.188], [4.592, 0.778, 16.211], [2.564, 0.715, 23.746], [9.666, 8.575, 17.989], [6.064, 3.529, 23.789], [4.346, 0.457, 19.749], [3.94, 7.068, 17.996], [5.996, -0.625, 19.546], [2.564, 2.084, 22.27], [0.816, 5.926, 21.78], [4.317, 5.927, 21.78], [2.569, 8.773, 23.791], [9.538, 1.826, 20.14], [9.569, 5.968, 23.737], [0.91, 9.81, 18.009], [2.572, 7.224, 20.162], [0.816, 0.675, 21.788], [3.792, 9.713, 17.276], [7.53, 4.208, 18.736], [9.564, 2.087, 22.269], [4.188, 5.959, 19.57], [4.313, 0.676, 21.788], [6.069, 7.339, 22.261], [7.744, 1.696, 18.247], [4.319, -0.578, 23.371], [4.321, 8.455, 21.977], [2.59, 1.859, 20.162], [7.82, 0.235, 19.624], [0.816, 3.202, 21.978], [2.244, 3.801, 16.583], [9.467, 8.733, 14.16], [4.086, 5.29, 11.459], [0.816, 2.123, 18.311], [6.143, -0.167, 15.548], [2.702, 6.315, 13.812], [10.447, 5.546, 16.107], [0.861, 1.733, 14.896], [6.127, 7.961, 16.584], [7.867, 0.971, 16.053], [9.369, 0.77, 11.645], [9.183, 0.272, 14.601], [5.418, 6.405, 13.679], [3.913, 7.115, 12.195], [7.69, 1.845, 12.315], [1.145, 4.678, 12.489], [4.265, 4.033, 14.467], [9.982, 4.793, 18.962]]}, "run_times": ["melt and quench of 2 cells with the learned potential PET-MAD, 64 runs (162 atoms): 2,057 to 6,083 s each on 4 vCPUs (AMD EPYC, Intel Xeon).", "r²SCAN relaxation in VASP, 128 runs (162 atoms): 1,213 to 7,098 s each on 16 vCPUs (AMD EPYC, Intel Xeon).", "HSE06 single point in VASP, 4 runs (162 atoms): 1,849 to 2,240 s each on 16 vCPUs (AMD EPYC, Intel Xeon)."]}